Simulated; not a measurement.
{"material": "amorphous Si₀.₆Ca₀.₄O₁.₆ on monolayer MoS₂", "family": "amorphous insulators on monolayer channels", "design": {"channel": "MoS2", "host": "Si", "guest": "Ca", "share": 0.4, "nitrogen": 0}, "what": "one periodic stack of amorphous Si₀.₆Ca₀.₄O₁.₆ and monolayer MoS₂, with two interfaces", "formula": "Ca20Mo12H8O84S24Si30", "method": "A stack is periodic, with one perfect trigonal prismatic sheet of 12 formula units between the two faces of a film of the insulator. The film was melted and quenched alone by the learned potential PET-MAD, with every mass set to 25 u, and four hydrogens on each face, which extra anions balance (two H₂O in an oxide). Restraints kept it within 21 Å, the anions apart, and each hydrogen on an anion near its face. That potential, with D3's dispersion, laid the sheet on the film and set the stack's height. Then r²SCAN+rVV10 relaxed its atoms for up to about eight steps at Γ, and r²SCAN at one other k-point lined up the sheet and the film's middle by the potentials at their atoms. The insulator's edges are medians over 6 cells of the glass alone, which PET-MAD quenched and r²SCAN relaxed. They are from PBE0 with 1/ε∞ of exact exchange, in one snapshot of PET-MAD's zero-point and 300 K vibrations. The sheet is cut from the 2H crystal, as r²SCAN+rVV10 relaxes that. Its edges are the free sheet's in HSE06, each moved as spin–orbit coupling moves r²SCAN's. The code is our DFT code, but for the crystal, the spin–orbit shifts and the glass's ε∞, which are VASP's.", "check_against_measurements": {"summary": "This method failed its check, against 20 barriers for holes by photoemission on MoS₂ and WS₂ of one or more layers. A change of insulator was 1.31 eV off (root mean square), where 0.5 was allowed and predicting no change gives 1.28. The values were 1.0 eV off, and the worst, one each of TiO₂ and ZnO, 2.5 eV. Three changes of channel on silica were 0.95 eV off, against 0.57. Six conduction edges by internal photoemission were from 0.4 eV too low to 1.4 eV too high. These figures are from before hydrogen was tethered to the anions in the melt. The channel's gap, which the barrier for electrons subtracts, is unchecked, as are the density, the permittivity and the bonds.", "properties": {}}, "caveats": ["The barriers rest on the dipoles of the film's faces, which the potential and the assumed amount of hydrogen set, and the standard errors leave that out. The potential feels no long-range field, and nothing keeps a film unpolarised. So a stack's barriers are for the film's middle, between faces whose own can differ by 2 eV. An insulator that is grown on a sheet may meet it quite differently, and its screening of the sheet's gap isn't included.", "A stack has a gap if r²SCAN gives it over 0.3 eV at its one k-point. The others are averaged in, and the mean is unsound if they are the majority.", "By our own rule, a cell is partly crystallised if its cations' strongest Bragg peak is over half a perfect crystal's. Glassy ones have 0.15 to 0.4 of it, and some lie between.", "The hybrid's gaps of these glasses can miss those of real films by about 2 eV either way. Silica's is 9.9 eV against a measured 8.9 (Afanas'ev and Stesmans, 2000).", "The quick quench leaves defects in some films, such as molecules of water, or silicon with under four anions."], "against_photoemission": "This very pair wasn't compared. In the check's SiO₂ on monolayer MoS₂, the insulator's conduction edge over the channel's valence edge is 1.41 eV above one group's measured value. In the check's SiO₂ on multilayer MoS₂, the insulator's conduction edge over the channel's valence edge is 0.97 eV above one group's measured value. This design may miss by another amount.", "this_stack": {"electron_barrier_ev": 3.105, "hole_barrier_ev": 2.692, "r2scan_gap_at_one_k_point_ev": 2.065}, "mean_of_all_stacks": {"electron_barrier_ev": 3.211, "hole_barrier_ev": 2.586, "percent_with_a_gap": 100.0}, "partly_crystallised": false, "strongest_bragg_peak_of_the_cations": 0.148, "closest_pair_across_without_hydrogen": {"atoms": "S–O", "angstrom": 2.92}, "hydrogens_on_no_anion": 0, "oxygens_with_two_or_more_hydrogens": 2, "silicons_with_under_four_anions": 0, "quench_ps": 15.0, "structure_from_learned_potential": {"lattice_angstrom": [[11.0, 0.0, 0.0], [-5.5, 9.526, 0.0], [0.0, 0.0, 26.603]], "sites_fractional": [["Mo", 0.1674, 0.6846, 0.0575], ["S", 0.8336, 0.3522, 0.9993], ["S", 0.8342, 0.3521, 0.1161], ["Mo", 0.3333, 0.0177, 0.0572], ["S", 0.9994, 0.6837, 0.9998], ["S", 0.0004, 0.6863, 0.1156], ["Mo", 0.1681, 0.1858, 0.0567], ["S", 0.8343, 0.8529, 0.9983], ["S", 0.8334, 0.8525, 0.1153], ["Mo", 0.3336, 0.5176, 0.056], ["S", 0.0006, 0.1861, 0.9985], ["S", 0.001, 0.1863, 0.1152], ["Mo", 0.4996, 0.8512, 0.0569], ["S", 0.1663, 0.5191, 0.9984], ["S", 0.1684, 0.5187, 0.1154], ["Mo", 0.5011, 0.3525, 0.057], ["S", 0.1677, 0.0188, 0.9986], ["S", 0.1661, 0.0189, 0.1154], ["Mo", 0.6671, 0.6851, 0.0567], ["S", 0.3349, 0.3509, 0.9979], ["S", 0.3347, 0.3529, 0.1148], ["Mo", 0.8339, 0.0188, 0.0569], ["S", 0.501, 0.6857, 0.9978], ["S", 0.4992, 0.6844, 0.1141], ["Mo", 0.667, 0.186, 0.0572], ["S", 0.3321, 0.8501, 0.9991], ["S", 0.334, 0.8508, 0.1158], ["Mo", 0.8321, 0.5177, 0.0578], ["S", 0.5008, 0.1854, 0.9992], ["S", 0.5003, 0.186, 0.1155], ["Mo", 0.0002, 0.8528, 0.0569], ["S", 0.6676, 0.5184, 0.9986], ["S", 0.6659, 0.5194, 0.1159], ["Mo", 0.001, 0.3527, 0.0572], ["S", 0.6662, 0.0186, 0.9989], ["S", 0.6674, 0.0197, 0.1151], ["O", 0.8829, 0.2526, 0.5626], ["Si", 0.7202, 0.0327, 0.8548], ["Si", 0.0305, 0.3715, 0.3303], ["Si", 0.5039, 0.6952, 0.7005], ["O", 0.3648, 0.8077, 0.5801], ["O", 0.6408, 0.2467, 0.4032], ["O", 0.1712, 0.1766, 0.3146], ["Ca", 0.8121, 0.6076, 0.5001], ["O", 0.7552, 0.6591, 0.5906], ["O", 0.2575, 0.9902, 0.3946], ["Si", 0.9455, 0.9384, 0.7094], ["O", 0.1836, 0.8276, 0.4746], ["O", 0.3405, 0.3401, 0.4028], ["Si", 0.7803, 0.3158, 0.869], ["O", 0.6116, 0.1908, 0.2344], ["Ca", 0.9812, 0.8746, 0.5951], ["Ca", 0.6996, 0.1678, 0.4754], ["Ca", 0.5653, 0.2751, 0.6755], ["O", 0.0032, 0.2719, 0.2805], ["O", 0.2197, 0.0418, 0.8308], ["Si", 0.138, 0.659, 0.467], ["O", 0.7614, 0.2967, 0.8075], ["Si", 0.2964, 0.6503, 0.5589], ["Ca", 0.3999, 0.0277, 0.5699], ["Si", 0.3929, 0.4158, 0.2516], ["O", 0.9719, 0.8832, 0.7617], ["O", 0.7263, 0.1927, 0.7205], ["O", 0.5006, 0.1726, 0.7605], ["Si", 0.6404, 0.1699, 0.7719], ["O", 0.1968, 0.8276, 0.7395], ["O", 0.5746, 0.6429, 0.6557], ["O", 0.2518, 0.6331, 0.4989], ["O", 0.3134, 0.8102, 0.3287], ["O", 0.8882, 0.4385, 0.6223], ["O", 0.2807, 0.8291, 0.8342], ["Si", 0.1791, 0.6751, 0.3478], ["O", 0.3349, 0.5725, 0.6883], ["Si", 0.5893, 0.7122, 0.2332], ["O", 0.4623, 0.5554, 0.2172], ["O", 0.9549, 0.3936, 0.8782], ["O", 0.7293, 0.3717, 0.54], ["O", 0.9742, 0.7849, 0.4149], ["O", 0.9982, 0.0744, 0.2285], ["O", 0.6296, 0.7985, 0.3798], ["O", 0.4401, 0.1387, 0.3147], ["Si", 0.9115, 0.6739, 0.3684], ["Si", 0.1026, 0.2054, 0.2626], ["O", 0.8084, 0.9093, 0.2992], ["O", 0.0876, 0.5461, 0.6907], ["O", 0.7098, 0.1529, 0.8899], ["Si", 0.725, 0.6424, 0.6499], ["O", 0.5177, 0.8421, 0.6836], ["O", 0.8137, 0.6931, 0.329], ["Si", 0.1973, 0.5172, 0.7256], ["Ca", 0.3774, 0.4311, 0.6212], ["O", 0.0498, 0.7065, 0.337], ["Ca", 0.3025, 0.8169, 0.6668], ["O", 0.6244, 0.0286, 0.8029], ["O", 0.8825, 0.0391, 0.7132], ["Si", 0.7532, 0.3622, 0.3657], ["O", 0.5893, 0.968, 0.4349], ["O", 0.6235, 0.8502, 0.2031], ["Ca", 0.7591, 0.0587, 0.2395], ["O", 0.819, 0.5181, 0.3921], ["O", 0.5472, 0.6885, 0.7562], ["O", 0.8496, 0.7934, 0.6753], ["O", 0.0939, 0.846, 0.8948], ["O", 0.1016, 0.0222, 0.4597], ["Si", 0.5513, 0.2574, 0.279], ["O", 0.6384, 0.8739, 0.8738], ["O", 0.0972, 0.0048, 0.6781], ["O", 0.4946, 0.1765, 0.5053], ["O", 0.689, 0.367, 0.3115], ["O", 0.0061, 0.8704, 0.2604], ["O", 0.3748, 0.0168, 0.9062], ["O", 0.8839, 0.3345, 0.356], ["O", 0.4001, 0.5845, 0.5586], ["O", 0.2066, 0.0612, 0.5878], ["O", 0.3646, 0.4354, 0.3107], ["Ca", 0.6401, 0.7824, 0.5571], ["O", 0.7412, 0.4254, 0.8897], ["Si", 0.8474, 0.7906, 0.2791], ["O", 0.1734, 0.6394, 0.4081], ["O", 0.3229, 0.2495, 0.6722], ["O", 0.4898, 0.3428, 0.2481], ["O", 0.9768, 0.1145, 0.5171], ["O", 0.8877, 0.8409, 0.5157], ["Si", 0.0463, 0.5637, 0.6312], ["Si", 0.6513, 0.8588, 0.3235], ["O", 0.1251, 0.3415, 0.3693], ["O", 0.2358, 0.3135, 0.2288], ["Si", 0.9467, 0.9809, 0.482], ["O", 0.3555, 0.0388, 0.6586], ["O", 0.7719, 0.7275, 0.8727], ["Si", 0.8509, 0.0903, 0.5557], ["Ca", 0.4248, 0.2108, 0.4273], ["Si", 0.7849, 0.3101, 0.5862], ["O", 0.4942, 0.3268, 0.5873], ["Ca", 0.4149, 0.5286, 0.4684], ["Ca", 0.7153, 0.0397, 0.6637], ["O", 0.5964, 0.7391, 0.4742], ["Si", 0.6595, 0.8702, 0.4356], ["O", 0.0615, 0.7157, 0.6324], ["O", 0.0165, 0.6404, 0.8037], ["Ca", 0.2689, 0.0632, 0.7511], ["O", 0.7231, 0.5209, 0.683], ["Ca", 0.4859, 0.9964, 0.3663], ["O", 0.6415, 0.9972, 0.314], ["Si", 0.1339, 0.9071, 0.4343], ["O", 0.8454, 0.9986, 0.6037], ["O", 0.983, 0.5639, 0.4856], ["O", 0.2493, 0.6357, 0.7719], ["Si", 0.5587, 0.3303, 0.5332], ["Si", 0.2427, 0.9396, 0.8677], ["Ca", 0.9375, 0.6648, 0.7262], ["Si", 0.1776, 0.7328, 0.788], ["O", 0.7323, 0.6977, 0.2365], ["Ca", 0.9561, 0.6168, 0.8876], ["Ca", 0.4762, 0.7821, 0.8129], ["Ca", 0.2119, 0.9556, 0.3057], ["Ca", 0.9243, 0.2142, 0.7657], ["O", 0.8328, 0.9654, 0.4398], ["Ca", 0.9775, 0.9388, 0.8432], ["O", 0.881, 0.0871, 0.8391], ["O", 0.1347, 0.3653, 0.7456], ["Si", 0.2473, 0.0975, 0.6456], ["O", 0.2972, 0.9835, 0.2236], ["O", 0.1278, 0.5333, 0.3146], ["O", 0.5439, 0.7236, 0.2907], ["Si", 0.2571, 0.3223, 0.352], ["O", 0.6523, 0.1858, 0.6145], ["O", 0.559, 0.44, 0.4926], ["O", 0.697, 0.0071, 0.5308], ["O", 0.1583, 0.5496, 0.5948], ["H", 0.6155, 0.2313, 0.2017], ["H", 0.0043, 0.9815, 0.2378], ["H", 0.393, 0.0105, 0.2157], ["H", 0.2413, 0.9381, 0.1943], ["H", 0.468, 0.0789, 0.894], ["H", 0.9924, 0.334, 0.887], ["H", 0.7069, 0.6286, 0.8681], ["H", 0.7136, 0.7742, 0.8775]]}, "structure_after_r2scan": {"lattice_angstrom": [[11.0, 0.0, 0.0], [-5.5, 9.526, 0.0], [0.0, 0.0, 26.603]], "sites_fractional": [["Mo", 0.1834, 0.6873, 0.0573], ["S", 0.8502, 0.3555, 0.9989], ["S", 0.8499, 0.3541, 0.1163], ["Mo", 0.3495, 0.0208, 0.057], ["S", 0.0149, 0.6861, 0.9993], ["S", 0.017, 0.6887, 0.1162], ["Mo", 0.1838, 0.1883, 0.0572], ["S", 0.8505, 0.8559, 0.9983], ["S", 0.8501, 0.8555, 0.1161], ["Mo", 0.3503, 0.5213, 0.0564], ["S", 0.017, 0.1887, 0.9983], ["S", 0.0173, 0.1892, 0.1157], ["Mo", 0.5172, 0.8548, 0.0569], ["S", 0.1828, 0.5214, 0.998], ["S", 0.1844, 0.5212, 0.1159], ["Mo", 0.5168, 0.3554, 0.0571], ["S", 0.1833, 0.0216, 0.9985], ["S", 0.1831, 0.0213, 0.116], ["Mo", 0.6836, 0.6887, 0.0571], ["S", 0.3501, 0.354, 0.998], ["S", 0.3505, 0.3555, 0.1155], ["Mo", 0.8505, 0.0221, 0.0572], ["S", 0.5174, 0.6886, 0.9978], ["S", 0.5162, 0.688, 0.1147], ["Mo", 0.6838, 0.1886, 0.0569], ["S", 0.3495, 0.8537, 0.9985], ["S", 0.3506, 0.8538, 0.1155], ["Mo", 0.8486, 0.5207, 0.058], ["S", 0.5169, 0.1885, 0.9986], ["S", 0.5161, 0.1878, 0.1156], ["Mo", 0.0164, 0.8554, 0.0571], ["S", 0.6834, 0.522, 0.9988], ["S", 0.682, 0.5217, 0.1165], ["Mo", 0.0169, 0.3553, 0.0572], ["S", 0.6836, 0.0214, 0.9985], ["S", 0.6842, 0.0231, 0.1156], ["O", 0.8894, 0.2595, 0.5641], ["Si", 0.7129, 0.0289, 0.8564], ["Si", 0.0289, 0.3758, 0.3322], ["Si", 0.4997, 0.6938, 0.6981], ["O", 0.3777, 0.801, 0.5763], ["O", 0.6402, 0.2536, 0.4058], ["O", 0.1673, 0.1795, 0.315], ["Ca", 0.7983, 0.6032, 0.5062], ["O", 0.749, 0.659, 0.5893], ["O", 0.2618, 0.9965, 0.3956], ["Si", 0.9395, 0.9307, 0.7094], ["O", 0.1835, 0.8355, 0.4763], ["O", 0.3385, 0.3419, 0.4031], ["Si", 0.7728, 0.3138, 0.8698], ["O", 0.6187, 0.2016, 0.2371], ["Ca", 0.9685, 0.8756, 0.5957], ["Ca", 0.6843, 0.1624, 0.4792], ["Ca", 0.5525, 0.269, 0.672], ["O", 0.0011, 0.2773, 0.282], ["O", 0.2112, 0.0402, 0.8293], ["Si", 0.1325, 0.6631, 0.467], ["O", 0.7319, 0.2961, 0.8101], ["Si", 0.2968, 0.6429, 0.5554], ["Ca", 0.3156, 0.9683, 0.5548], ["Si", 0.3906, 0.4204, 0.2527], ["O", 0.9628, 0.8732, 0.7618], ["O", 0.7323, 0.1939, 0.7249], ["O", 0.4883, 0.1541, 0.7552], ["Si", 0.6316, 0.1648, 0.7722], ["O", 0.1927, 0.8321, 0.7364], ["O", 0.5662, 0.6356, 0.6539], ["O", 0.2478, 0.634, 0.4961], ["O", 0.3126, 0.8154, 0.3285], ["O", 0.8959, 0.469, 0.6131], ["O", 0.2817, 0.8336, 0.831], ["Si", 0.176, 0.6808, 0.3468], ["O", 0.3301, 0.5759, 0.6846], ["Si", 0.5808, 0.7218, 0.2358], ["O", 0.4576, 0.5628, 0.22], ["O", 0.949, 0.3795, 0.8711], ["O", 0.7165, 0.3561, 0.5388], ["O", 0.9796, 0.7944, 0.4116], ["O", 0.9927, 0.0815, 0.2288], ["O", 0.6336, 0.8011, 0.383], ["O", 0.4367, 0.1442, 0.3154], ["Si", 0.9111, 0.6806, 0.366], ["Si", 0.0994, 0.2106, 0.2633], ["O", 0.8097, 0.9192, 0.3015], ["O", 0.0914, 0.5721, 0.6841], ["O", 0.7034, 0.1513, 0.8909], ["Si", 0.7167, 0.636, 0.6484], ["O", 0.5216, 0.8434, 0.6805], ["O", 0.8119, 0.6992, 0.3269], ["Si", 0.1891, 0.5263, 0.7194], ["Ca", 0.3624, 0.4234, 0.6208], ["O", 0.0464, 0.7092, 0.3333], ["Ca", 0.3104, 0.8258, 0.6645], ["O", 0.6199, 0.0265, 0.8041], ["O", 0.8809, 0.035, 0.7148], ["Si", 0.7522, 0.3681, 0.3676], ["O", 0.5822, 0.9645, 0.4375], ["O", 0.6004, 0.8587, 0.2084], ["Ca", 0.7513, 0.0672, 0.2431], ["O", 0.8199, 0.5268, 0.3914], ["O", 0.5416, 0.6857, 0.7539], ["O", 0.842, 0.7858, 0.675], ["O", 0.0942, 0.8423, 0.8932], ["O", 0.1031, 0.0285, 0.4597], ["Si", 0.5508, 0.2632, 0.28], ["O", 0.6283, 0.8702, 0.8751], ["O", 0.09, 0.9957, 0.6773], ["O", 0.4721, 0.159, 0.5105], ["O", 0.6871, 0.3706, 0.3133], ["O", 0.0064, 0.8808, 0.2599], ["O", 0.3727, 0.0215, 0.9038], ["O", 0.8833, 0.3405, 0.3581], ["O", 0.3936, 0.5701, 0.5542], ["O", 0.1863, 0.0682, 0.5854], ["O", 0.36, 0.4385, 0.3117], ["Ca", 0.6209, 0.7879, 0.561], ["O", 0.7537, 0.433, 0.8947], ["Si", 0.8472, 0.8022, 0.2782], ["O", 0.1657, 0.6496, 0.4076], ["O", 0.3118, 0.2412, 0.6727], ["O", 0.4875, 0.3473, 0.2489], ["O", 0.9805, 0.1167, 0.5196], ["O", 0.8927, 0.8422, 0.5151], ["Si", 0.0566, 0.5841, 0.6229], ["Si", 0.6533, 0.8643, 0.3272], ["O", 0.1224, 0.3439, 0.3709], ["O", 0.2338, 0.3162, 0.2296], ["Si", 0.9482, 0.9844, 0.4834], ["O", 0.3471, 0.0352, 0.6481], ["O", 0.7674, 0.7228, 0.8751], ["Si", 0.8543, 0.0959, 0.5572], ["Ca", 0.4245, 0.2187, 0.431], ["Si", 0.7922, 0.3202, 0.5865], ["O", 0.4946, 0.3338, 0.5904], ["Ca", 0.4175, 0.5261, 0.4681], ["Ca", 0.7191, 0.0471, 0.6651], ["O", 0.5982, 0.7407, 0.4774], ["Si", 0.6589, 0.8722, 0.4388], ["O", 0.0918, 0.7426, 0.6152], ["O", 0.019, 0.6403, 0.8027], ["Ca", 0.2589, 0.0639, 0.7493], ["O", 0.7167, 0.5147, 0.6812], ["Ca", 0.4818, 0.0008, 0.3685], ["O", 0.6403, 0.0013, 0.3186], ["Si", 0.1343, 0.9136, 0.4336], ["O", 0.8451, 0.0026, 0.6054], ["O", 0.9785, 0.5734, 0.4871], ["O", 0.2483, 0.6414, 0.767], ["Si", 0.5451, 0.3162, 0.5362], ["Si", 0.2411, 0.941, 0.8654], ["Ca", 0.9161, 0.6522, 0.7307], ["Si", 0.178, 0.7385, 0.7845], ["O", 0.7303, 0.7181, 0.2349], ["Ca", 0.9741, 0.6117, 0.8879], ["Ca", 0.4737, 0.7778, 0.8121], ["Ca", 0.2124, 0.9615, 0.3052], ["Ca", 0.9208, 0.2092, 0.7675], ["O", 0.8322, 0.9708, 0.4425], ["Ca", 0.9695, 0.9306, 0.8441], ["O", 0.8743, 0.082, 0.8413], ["O", 0.1139, 0.371, 0.7367], ["Si", 0.2373, 0.0938, 0.6427], ["O", 0.3028, 0.9353, 0.2264], ["O", 0.1287, 0.5367, 0.3159], ["O", 0.5446, 0.7283, 0.295], ["Si", 0.2536, 0.3245, 0.3528], ["O", 0.676, 0.2058, 0.622], ["O", 0.5462, 0.4215, 0.4927], ["O", 0.7018, 0.0117, 0.5315], ["O", 0.1607, 0.5456, 0.5916], ["H", 0.5674, 0.1782, 0.2054], ["H", 0.0015, 0.992, 0.2361], ["H", 0.3541, 0.8846, 0.2269], ["H", 0.2371, 0.8964, 0.1987], ["H", 0.4689, 0.0653, 0.8929], ["H", 0.9777, 0.3141, 0.8821], ["H", 0.7139, 0.6222, 0.8804], ["H", 0.7038, 0.7618, 0.8804]]}, "definitions": "The barrier for holes is the channel's valence edge less the insulator's, and that for electrons is the insulator's conduction edge less the channel's. By our own rule, the glass's valence edge passes over one filled level for every 20 anions, which in oxides usually puts it 0.2 to 0.7 eV under the highest, and with nitrogen can put it further. Its conduction edge passes over up to as many empty levels that are spread over fewer than ten atoms.", "run_times": ["r²SCAN and HSE06 on the channel in our DFT code, 2 runs (3 to 12 atoms): 8 to 30 s each on 16 vCPUs (AMD EPYC, Intel Xeon).", "melt, quench and vibrations of the glass with PET-MAD, 6 runs (117 atoms): 1,856 to 2,880 s each on 4 vCPUs (AMD EPYC).", "r²SCAN relaxation of the glass in our DFT code, 6 runs (117 atoms): 149 to 402 s each on 16 vCPUs (AMD EPYC).", "levels of the glass in our DFT code, once with HSE06 and twice with dielectric-dependent PBE0, 6 runs (117 atoms): 276 to 575 s each on 16 vCPUs (AMD EPYC).", "melt and quench of the film with PET-MAD, 16 runs (142 atoms): 2,393 to 6,678 s each on 4 vCPUs (AMD EPYC).", "relaxation of the sheet on the film with PET-MAD and D3, 16 runs (178 atoms): 488 to 1,239 s each on 4 vCPUs (AMD EPYC).", "r²SCAN+rVV10 relaxation of the stack in our DFT code, 16 runs (178 atoms): 70 to 119 s each on 16 vCPUs (AMD EPYC, Intel Xeon)."]}